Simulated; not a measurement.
{"formula": "MgCd3Te4", "space_group": "P-43m", "property": "core-level shift in X-ray photoemission", "of": {"line": "Cd 3d", "reference": "cadmium, in space group 194"}, "method": {"name": "r²SCAN without spin–orbit coupling, with a core electron taken out of one atom in a supercell of 32 atoms, and the valence electrons relaxed (ΔSCF). Our own script subtracts the reference crystal's result", "program": "VASP 6.6.1, with our DFT code and pydefect 0.10.1 for a charged supercell's images", "known_error": "In our tests on 31 lines of mostly covalent crystals with a gap and no oxygen or halogen, it missed the measured shifts by 0.3 eV on average, usually too high, and by about 0.9 in diamond, AlN and ZnS, while in ionic oxides most shifts were about 1 eV too high."}, "notes": ["The hole leaves the supercell charged. The screening part includes a correction of +0.30 eV for its periodic images, with the electrons' permittivity of 6.7 that our DFT code gives in r²SCAN.", "Counted from the valence band's top, as the known error's measurements of such crystals are too, a shift tells as much of that top as of the atom's charge. Counted from the Fermi level, as most spectra are, the line would lie higher by up to that top's real distance from the conduction band. The top is r²SCAN's, whose error differs between kinds of state, so a small shift between two crystals with unlike tops may be the functional's.", "If the valence band's top is mainly of the p states of Te, spin–orbit coupling would raise it, and the shift with it, by tenths of an eV.", "A positive shift is a higher binding energy than the reference's. The initial-state part is from the level's depth in the ground state, and the screening part is positive where the hole is screened less well than in the reference. Satellites, vibrations and surfaces are left out.", "The level's depth is from the crystal's own cell, and the screening part from two runs of the supercell with the same settings, with the hole and without. There the hole's atom is a species of its own, and the others may have softer PAW files.", "The reference was calculated at its measured structure.", "The remaining notes are on the crystal's structure and ground state.", "The gap in r²SCAN+rVV10 is typically 20 to 30% too narrow, by our tests.", "With spin–orbit coupling a gap in r²SCAN+rVV10 is usually too narrow, so it needn't be nearer the real one than the gap without."], "values": {"binding_energy_from_the_valence_band_top_eV": 404.51, "binding_energy_shift_eV": -0.69, "initial_state_part_eV": -1.55, "screening_part_eV": 0.86, "counted_from": "the valence band's top", "reference_counted_from": "the Fermi level"}, "structure": {"cell": {"a": 6.496}, "sites": [["Mg", "1a", 0, 0, 0], ["Cd", "3c", 0, 0.5, 0.5], ["Te", "4e", 0.2472, 0.2472, 0.2472]], "relaxed_in": "r²SCAN+rVV10", "starting_structure": "an ordered model of a disordered alloy, made by putting other elements into a structure from the Materials Project or the Crystallography Open Database and relaxing it with the learned potential PET-OMat"}, "ground_state": {"method": "r²SCAN+rVV10", "program": "our DFT code", "energy_above_hull_meV_per_atom": 2, "magnetic_order": "none"}, "run_times": {"this_property": ["Our DFT code, r²SCAN DFPT permittivity and Born charges with their ground state (8 atoms, 5×5×5 k-mesh, further k-points of its own for the field's response): 38 s on 16 vCPUs (AMD EPYC).", "pydefect, image-charge correction: 2 s on 4 vCPUs (AMD EPYC).", "Its runs, timed or not, include those on its reference."]}}